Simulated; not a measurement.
{"formula": "AgZnInSe3", "space_group": "Cm", "property": "Pockels effect", "method": {"name": "r²SCAN perturbation theory for χ⁽²⁾, the Raman tensors and the Born charges, and r²SCAN+rVV10 finite displacements for the vibrations at Γ, in a clamped cell at 0 K and at low optical frequency", "program": "The DFT code, with our own scripts for combining those by Veithen, Gonze and Ghosez's formula", "known_error": "The error of these figures isn't known, since our tests against measurement counted no such run."}, "notes": ["The remaining notes are on the crystal's structure and ground state.", "r²SCAN+rVV10 puts Cu's and Ag's filled d levels too high, so such a compound's gap is typically 0.6 to 1.1 eV too narrow, and can close."], "caution": "Some of these results are doubtful; see the notes after them.", "values": {"largest_r_pm_per_V": null, "largest_n3r_pm_per_V": null, "largest_n3r_over_the_permittivity_along_the_field_pm_per_V": null}, "structure": {"cell": {"a": 13.861, "b": 4.132, "c": 5.985, "beta": 115.6}, "sites": [["Ag", "2a", 0, 0, 0], ["Zn", "2a", 0.3405, 0, 0.3465], ["In", "2a", 0.6696, 0, 0.6629], ["Se", "2a", 0.1792, 0, 0.9424], ["Se", "2a", 0.496, 0, 0.2661], ["Se", "2a", 0.8344, 0, 0.5642]], "relaxed_in": "r²SCAN+rVV10", "starting_structure": "a calculated one, made by putting other elements into a structure from the Materials Project or the Crystallography Open Database and relaxing it with the learned potential PET-OMat"}, "ground_state": {"method": "r²SCAN+rVV10", "program": "dft", "energy_above_hull_meV_per_atom": 18, "magnetic_order": "none"}, "notes_on_the_results": {"notes": ["This run failed a check, so its figures are only in these notes, as calculated, and aren't given as values. In r²SCAN+rVV10 the least direct gap is only 0.39 eV, under our limit of 0.7 eV, below which a response of third order depends strongly on the gap, and may not be converged.", "The electrons' response keeps r²SCAN's own gap, which is about 0.4 eV on its k-mesh, though a mesh can miss the band edges. The cell is clamped, as above its acoustic resonances, so the part that a piezoelectric strain adds is left out.", "r in pm/V, with its electrons' and its ions' parts in brackets, and x along a, y along b and z normal to both: r₁₁ = −5.81 (−5.06, −0.75), r₅₁ = +3.31 (+2.97, +0.34), r₁₃ = +3.04 (+3.02, +0.02), r₃₁ = +2.85 (+1.97, +0.88), r₅₃ = +2.53 (+2.00, +0.53), r₆₂ = −2.25 (−2.66, +0.41), and the other independent entries are smaller.", "The largest coefficient for any polarisation of the light and direction of the field is 7.09 pm/V, for light polarised at θ = 74° from z and φ = 180° from x, and a field at θ = 77° from z and φ = 180° from x. The clamped permittivity along that field is 10.3.", "Of that coefficient, taken as positive, the electrons give +6.37 pm/V and the ions +0.73. The ions' largest parts come from the vibrations at 209 cm⁻¹ (−1.19 pm/V, with its kinetic energy 48% on Se, 27% on In and 25% on Zn), 178 cm⁻¹ (+0.79 pm/V, with 54% on Se, 32% on Zn and 11% on In) and 155 cm⁻¹ (+0.55 pm/V, with 89% on Se).", "The electrons' refractive index n at low frequency is 2.769 for light polarised at θ = 89° from z and φ = 180° from x; 2.791 at θ = 1° from z and φ = 0° from x; 2.818 along b (x lies along a, and z is normal to a and b). A field E changes the refractive index n by −n³rE/2.", "The product n³r reaches 151 pm/V, for about the same light and field as r.", "The ratio of n³r to the clamped permittivity along the field reaches 14.6 pm/V, for about the same light and field as r."]}, "run_times": {"this_property": ["r²SCAN DFPT Raman tensors and χ⁽²⁾ with their ground state (6 atoms, 144 k-points, 700-point k-mesh for the density and further k-points of its own for the field's response): 9.2 min on 16 vCPUs (AMD EPYC).", "r²SCAN+rVV10 finite-difference Γ-point phonons with their ground state (6 atoms, 243 k-points): 73 s on 16 vCPUs (AMD EPYC).", "r²SCAN DFPT permittivity and Born charges with their ground state (6 atoms, 243 k-points, further k-points of its own for the field's response): 76 s on 16 vCPUs (AMD EPYC).", "Together these used 3.1 vCPU-hours."]}}